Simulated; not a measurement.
{"formula": "CuScTeO6", "space_group": "P4_2nm", "property": "refractive index and optical absorption", "method": {"name": "r²SCAN by independent particles, moved to HSE06's gap, without excitons, local fields, phonons or spin–orbit coupling", "program": "dft", "known_error": "We have no test on magnets, and in our tests on 54 other crystals with direct gaps over 1.2 eV, it missed the refractive index measured below the gap by 3% on average."}, "notes": ["The onsets share the error of HSE06's gap. In our tests on nine magnetic oxides of copper, HSE06's gap was always wider than the measured one, by 1.4 eV on average.", "The remaining notes are on the crystal's structure and ground state.", "r²SCAN can choose the wrong magnetic order, or give one to a crystal that really has none."], "caution": "Some of these results are doubtful; see the notes after them.", "values": {"refractive_index_at_long_wavelengths": 2.43, "electronic_permittivity": 5.89, "refractive_index_at_589_nm": 2.94, "refractive_index_at_589_nm_by_polarisation": {"across c": 2.99, "along c": 2.84}, "birefringence_at_long_wavelengths": 0.035, "birefringence_at_589_nm": 0.15, "abbe_number": null, "onset_of_direct_absorption_at_1_per_μm_eV": 2.21, "onset_above_band_gap_eV": 0.26, "onset_of_direct_absorption_at_10_per_μm_eV": 2.43, "direct_absorption_at_589_nm_per_μm": 0.2, "efficiency_of_an_ideal_solar_cell_0.5_μm_thick_by_direct_absorption_percent": 16.5}, "structure": {"cell": {"a": 4.656, "c": 9.206}, "sites": [["Cu", "2a", 0, 0, 0], ["Sc", "2a", 0, 0, 0.3285], ["Te", "2a", 0, 0, 0.665], ["O", "4c", 0.1846, 0.1846, 0.8277], ["O", "4c", 0.196, 0.196, 0.5097], ["O", "4c", 0.2061, 0.2061, 0.1616]], "relaxed_in": "r²SCAN", "starting_structure": "a calculated one from the Alexandria database"}, "ground_state": {"method": "r²SCAN", "program": "dft", "energy_above_hull_meV_per_atom": 54, "magnetic_order": "antiferromagnetic"}, "notes_on_the_results": {"notes": ["Every transition is moved up by 1.24 eV, which makes the least direct gap 2.03 eV, as in HSE06. The band gap in HSE06 is 1.95 eV, and without phonons nothing is absorbed between the two.", "The transition across r²SCAN's least direct gap is forbidden or nearly so: its Kane energy 2|p|²/m is under 0.01 eV. No transition at that point up to 3.0 eV higher has a mean Kane energy of 1 eV.", "The polarisations' onsets lie close together: their spread, from where one reaches 1 per μm to where all do, is 0.06 eV.", "Up to 9 eV, the mean ε₂, smoothed by 0.1 eV, has peaks of 9.6 at 2.7 eV, 2.2 at 6.0 eV and 3.4 at 8.0 eV.", "Light of 589 nm lies above the direct gap, so the index there is the real part of a complex one, which we haven't tested and which can change fast with the wavelength. The mean index rises by 0.9474 from 656 to 486 nm, for an Abbe number of 2.1, which doesn't count, since the crystal absorbs at or near those wavelengths.", "Sunlight (AM1.5G) offers 15.7 mA/cm² above the band gap of 1.95 eV, of which a film 500 nm thick on a mirror, with no reflection at its front, absorbs 10.9 by direct transitions. With only the radiative loss of a perfect absorber with that gap, a film's efficiency would be 16.5%. That is as uncertain as the absorption near the edge.", "The shift exceeds the gap that it corrects, so the strength of the absorption near the edge is uncertain. Where that absorption is strong, the index is uncertain too, even at long wavelengths. In a magnet one shift for all transitions is crude, and those within an ion's own shell, which colour many such crystals, are missing. If p, d or f levels of Te form a band edge, spin–orbit coupling mixes them, which can brighten a weak or forbidden transition, though not one that parity forbids.", "The order of its spins splits polarisations that the given structure makes alike, so the spread of the onsets is unsure, and the birefringence may owe something to that order.", "The remaining notes are on the crystal's structure and ground state.", "Without a U, the gap in r²SCAN of a compound with moments on an open d shell can be several times too narrow."]}, "run_times": {"this_property": ["HSE06 single point with band energies (36 atoms, 20 k-points, bands at 8 k-points, spin-polarised): 3.0 min on 16 vCPUs (AMD EPYC).", "r²SCAN single point with independent-particle optics (36 atoms, 90 k-points, 45-point k-mesh for the optics, 277 bands, k·p interpolation between the k-points, spin-polarised): 2.2 min on 16 vCPUs (AMD EPYC).", "r²SCAN single point with independent-particle optics (36 atoms, 90 k-points, 1 k-point for the optics, 65 empty bands, spin-polarised): 79 s on 16 vCPUs (AMD EPYC).", "Together these used 1.8 vCPU-hours."]}}